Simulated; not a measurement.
{"formula": "Y3InC", "space_group": "Pm-3m", "property": "electron–phonon coupling and superconductivity", "method": {"name": "An attempt at harmonic phonons and their coupling to the electrons by linear response in r²SCAN, without spin–orbit coupling, and then at the isotropic Eliashberg equations, with an assumed μ* of 0.13, the conventional value (arXiv:cond-mat/9604124), which we take at the phonons' root mean square energy", "program": "dft"}, "notes": ["The DFT code relaxed the crystal again in r²SCAN, where its volume is the same. Linear response gave its harmonic phonons and their coupling to the electrons, on a mesh that stands for a supercell 15 Å wide. The electrons' smearing of 0.4 eV, with which the phonons were calculated, can hide a weak charge-density wave. For the sums over the Fermi surface, the phonons and their coupling were interpolated onto a much denser mesh."], "caution": "Some of these results are doubtful; see the notes after them.", "values": {"electron_phonon_coupling_lambda": null, "superconducting_temperature_K": null}, "structure": {"cell": {"a": 4.919}, "sites": [["Y", "3c", 0, 0.5, 0.5], ["In", "1a", 0, 0, 0], ["C", "1b", 0.5, 0.5, 0.5]], "relaxed_in": "r²SCAN", "starting_structure": "a calculated one from the Materials Project"}, "ground_state": {"method": "r²SCAN", "program": "dft", "energy_above_hull_meV_per_atom": 0, "magnetic_order": "none"}, "notes_on_the_results": {"notes": ["No value is given. It is a semimetal or a poor metal, with a plasma energy of 0.7 eV in r²SCAN, whose few carriers depend too much on the functional and the mesh.", "The run's numbers follow all the same. They may be far off.", "Coupling: λ = 0.02, with 0.06 states per eV per atom at r²SCAN's Fermi level. The phonons that couple have a logarithmic mean of 17.4 meV and a root mean square of 27.4 meV, so λ⟨ω²⟩ = 18 meV². That product goes inversely as the mass of the atoms that move, so it weighs light atoms most, and compares the strength of scattering only between crystals of like masses. The highest phonon is 63.1 meV.", "Phonons under 13.5 meV give half of λ. By wavevector, the 3% of the zone that couples most strongly gives half. The three lowest of the 15 branches give 8%. By the atoms that move, Y gives 0.01, In gives 0.01 and C gives 0.01.", "Transition: the isotropic Eliashberg equations give none down to 0.1 K with an assumed repulsion of μ* = 0.13, or even 0.10.", "The coupling makes the electrons 1 + λ = 1.02 times as heavy, and with that their heat capacity over the temperature is γ = 0.73 mJ/(mol K²) per formula unit. The bands alone give a plasma energy of E = 0.7 eV and a Fermi speed of v = 0.26 × 10⁶ m/s, in the mean over directions. With no isotropic transition, no gap, penetration depth or coherence length is given.", "With an eighth of the points on the mesh for the Fermi surface, λ comes out within 1%. The density of states on the mesh for the Fermi surface is 5% below the converged one, so λ is probably about as much too low. The figure that is given for the states at the Fermi level is the converged one, and not the mesh's. The phonons' own mesh wasn't refined. The phonons were calculated directly at none of the wavevectors that would double the primitive cell, so an instability there could be missed.", "The remaining notes are on the crystal's structure and ground state.", "The ground state's bands, in r²SCAN, touch or overlap only slightly, and that functional can close a real gap."], "on_the_method": {"known_error": "In our tests on 39 superconductors it gave 0.3 to 5.5 times the measured transition temperature, and typically 1.3 times, on 20 its λ was typically 1.5 times the value inferred from experiment, and a few metals that hardly superconduct, or don't, got transitions of up to 12 K. Those runs had passed the checks that this one failed."}}, "run_times": {"this_property": ["r²SCAN single point, 2 runs (5 atoms): 7 s (5×5×5 k-mesh) and 8 s (686 k-points) on 4 vCPUs (AMD EPYC).", "r²SCAN relaxation (5 atoms, 500 k-points, 2 steps): 9 s on 4 vCPUs (AMD EPYC).", "r²SCAN DFPT electron–phonon coupling with its ground state, Boltzmann resistivity and Eliashberg equations (5 atoms, 6×6×6 k-mesh, 3×3×3 q-mesh, 18×18×18 fine k- and q-mesh): 11 min on 16 vCPUs (AMD EPYC).", "Together these used 3.0 vCPU-hours."]}}